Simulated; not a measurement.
{"formula": "Ca2Zn4Ga3Ge", "space_group": "P-4m2", "property": "plasma frequency and Fermi velocity", "method": {"name": "r²SCAN", "program": "The DFT code and BoltzTraP2 26.3.1", "known_error": "In our tests on 28 metals, its plasma frequencies missed the measured ones by 13% in the median and were mostly too high, most of all in the magnets Fe and FeSn, at 1.7 and 2.6 times the measured."}, "notes": ["BoltzTraP2 interpolated the bands from 693 irreducible k-points. The sums over the Fermi surface are at 300 K, without spin–orbit coupling. The plasma frequency is Drude's, unscreened. All electrons are taken to have one mean free path λ, which isn't calculated. Correlations that make electrons heavier are left out."], "structure": {"cell": {"a": 4.166, "c": 10.896}, "sites": [["Ca", "2g", 0, 0.5, 0.2457], ["Zn", "1a", 0, 0, 0], ["Zn", "1b", 0.5, 0.5, 0], ["Zn", "2g", 0, 0.5, 0.6405], ["Ga", "1c", 0.5, 0.5, 0.5], ["Ga", "2g", 0, 0.5, 0.8652], ["Ge", "1d", 0, 0, 0.5]], "relaxed_in": "r²SCAN", "starting_structure": "a calculated one from the Alexandria database"}, "values": {"plasma_frequency_eV": 5.52, "rms_fermi_velocity_1e5_m_per_s": 8.24, "resistivity_times_mean_free_path_1e-16_ohm_m2": 14.0, "lowest_plasma_frequency_eV": 4.32, "highest_plasma_frequency_eV": 6.03, "resistivity_times_mean_free_path_along_best_axis_1e-16_ohm_m2": 12.0, "resistivity_times_mean_free_path_along_worst_axis_1e-16_ohm_m2": 21.1}, "ground_state": {"method": "r²SCAN", "program": "dft", "energy_above_hull_meV_per_atom": 48, "magnetic_order": "none"}, "notes_on_the_results": {"notes": ["The plasma frequency is 6.03 eV in the ab plane and 4.32 along c, with a root mean square of 5.52. On their own k-mesh, these sums have 0.32 states per eV and atom at the Fermi level.", "The resistivity times λ is 12.0 × 10⁻¹⁶ Ω m² in the ab plane and 21.1 along c, with a harmonic mean of 14.0."]}, "run_times": {"this_property": ["r²SCAN single point with band energies (10 atoms, 256 k-points, bands at 50 k-points): 20 s on 4 vCPUs (AMD EPYC).", "r²SCAN single point with band energies, 6 runs (10 atoms, 256 k-points): from 13 s (bands at 115 k-points) to 28 s (bands at 320 k-points) on 16 vCPUs (AMD EPYC), summing to 2.2 min.", "BoltzTraP2, band interpolation and Boltzmann transport, 4 runs (10 atoms, 5 bands): from 8 s (115 irreducible k-points) to 11 s (693 irreducible k-points) on 4 vCPUs (AMD EPYC), summing to 39 s.", "Together these used 39 vCPU-minutes."]}}